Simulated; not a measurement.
{"formula": "HfAuIn", "space_group": "I4/mmm", "property": "orbital make-up of the electronic states", "method": {"name": "r²SCAN, with Löwdin's projections of the states", "program": "our DFT code", "known_error": "In our tests on 61 crystals, our DFT code and VASP agreed within 0.05 eV on a centre and 1 point on a share nine times in ten, but another choice of orbitals often changes a share by 10 to 60% of itself, and typically moves a centre by 0.1 eV, or by 0.3 for an early metal's d and 0.7 for a metal's p."}, "notes": ["Our DFT code projects the states on free atoms' orbitals, made orthogonal by Löwdin's method, and our own script averages over energy, so counts and shares are approximate.", "A shell's centre is the mean energy of the middle 80% of its filled states, over all its element's atoms, and its marks are the means around their 10% and 90% points. Its count includes its share of the bonds, so a formally empty shell has one too.", "Energies are from the Fermi level, and states are counted down to −12 eV, or −17 for Hf 5d, In 5s and In 5p. A shell may have gaps between its marks, so its centre is a mean and needn't be a level. Weight in a distant band can pull a mark far out, and the centre too.", "Densities of states are of both spins, and are converged to about 5%, except beside narrow peaks and in dips. Those at the Fermi level are averaged over about 0.1 eV, so beside a steep edge they take in its tail.", "The rest of the states lies in shells that aren't named, such as most elements' outer s, or in no orbital, as between the atoms. Most metals' empty p shells aren't projected on, so their neighbours' counts and shares take in part of that weight.", "These states are calculated without spin–orbit coupling, which would split Au 5d, Hf 5d and In 5p."], "values": {"filled_shells": {"Hf 5d": {"electrons_per_atom": 3.0, "centre_eV": -2.12, "lower_mark_eV": -5.7, "upper_mark_eV": -0.5}, "Au 5d": {"electrons_per_atom": 9.5, "centre_eV": -5.4, "lower_mark_eV": -6.3, "upper_mark_eV": -4.0}, "In 5s": {"electrons_per_atom": 1.2, "centre_eV": -5.59, "lower_mark_eV": -8.7, "upper_mark_eV": -1.7}, "In 5p": {"electrons_per_atom": 2.1, "centre_eV": -3.21, "lower_mark_eV": -7.5, "upper_mark_eV": -0.5}}, "states_at_the_fermi_level_per_eV_per_atom": 0.24, "mean_states_per_eV_per_atom_in_ranges_from_the_fermi_level": {"−1.5 to 0 eV": 0.65, "−0.3 to 0 eV": 0.32, "0 to 0.3 eV": 0.21, "0 to 1.5 eV": 0.38}, "shares_at_the_fermi_level_percent": {"Hf 5d": 43, "In 5p": 33, "In 5s": 6, "Au 5d": 5, "the rest": 12}, "states_at_the_fermi_level_per_eV_per_atom_of_its_element": {"Hf 5d": 0.31, "Au 5d": 0.039, "In 5s": 0.044, "In 5p": 0.24}}, "structure": {"cell": {"a": 3.399, "c": 22.591}, "sites": [["Hf", "4e", 0, 0, 0.2079], ["Au", "4e", 0, 0, 0.3618], ["In", "4e", 0, 0, 0.0621]], "relaxed_in": "r²SCAN", "starting_structure": "a calculated one from the Alexandria database"}, "ground_state": {"method": "r²SCAN", "program": "our DFT code", "energy_above_hull_meV_per_atom": 105, "magnetic_order": "none"}, "notes_on_the_results": {"notes": ["Within 1.5 eV of the Fermi level the density of states, per eV and atom and averaged over about 0.1 eV, is highest (1.23) at the upper end of that range. Within 1.5 eV of the Fermi level it is lowest (0.19) at +0.35 eV.", "The remaining notes are on the crystal's structure and ground state.", "The crystal lies 105 meV per atom above another structure of this formula, one built by analogy with a form of ZrAuIn, in space group F-43m."]}, "run_times": {"this_property": ["Our DFT code, r²SCAN single point with density of states (6 atoms, 11×11×11 k-mesh, 20×20×20 k-mesh for the density of states): 39 s on 16 vCPUs (Intel Xeon)."]}}